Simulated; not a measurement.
{"formula": "SrBiO3", "space_group": "P2_1/c", "property": "surface energy and band edges", "of": {"face": "(0 1 0)", "termination": "O, with O at 0.14 Å and SrO at 1.04 Å beneath it as cut"}, "method": {"name": "r²SCAN on a slab, with HSE06 for the band edges that are marked so", "program": "dft", "known_error": "In our tests on ten faces, ionisation energies were on average 0.4 eV off in HSE06 and 0.8 in r²SCAN, and up to 1.1 and 1.7 too low (MgO), and seven faces' affinities 0.3 and 0.4 eV off on average, and up to 0.9 and 1.2; the surface energy is untested."}, "notes": ["The cut breaks 11.9 Sr–O (2.60 to 2.82 Å) and 7.9 Bi–O (2.13 to 2.31 Å) bonds per nm², for the two new faces together.", "The slab is bare and stoichiometric. A learned potential (PET-OMat) chose its cut and starting positions, from which r²SCAN relaxed it, with its middle held. A reconstruction may have been missed.", "The remaining notes are on the crystal's structure and ground state.", "With spin–orbit coupling a gap in r²SCAN is usually too narrow, so it needn't be nearer the real one than the gap without."], "caution": "Some of these results are doubtful; see the notes after them.", "structure": {"cell": {"a": 5.948, "b": 6.128, "c": 10.362, "beta": 124.94}, "sites": [["Sr", "4e", 0.2365, 0.0502, 0.7507], ["Bi", "2a", 0, 0, 0], ["Bi", "2d", 0.5, 0, 0.5], ["O", "4e", 0.1298, 0.2154, 0.4413], ["O", "4e", 0.2344, 0.6932, 0.4476], ["O", "4e", 0.3419, 0.0417, 0.2376]], "relaxed_in": "r²SCAN", "starting_structure": "a measured one from the Crystallography Open Database", "slab": {"atoms": 60, "thickness_A": 18.4, "surface_cell": {"a": 5.95, "b": 8.5, "gamma": 90.1}}}, "values": {"surface_energy_J_per_m2": 0.75, "ionisation_energy_eV": 4.87, "electron_affinity_eV": 4.15, "ionisation_energy_hse06_eV": 5.16, "electron_affinity_hse06_eV": 3.97, "gap_at_face_eV": 0.72, "tensile_surface_stress_averaged_over_directions_N_per_m": -0.2, "outer_atoms_move_out_from_slab_middle_A": {"O": -0.43}}, "ground_state": {"method": "r²SCAN", "program": "dft", "energy_above_hull_meV_per_atom": 0, "magnetic_order": "none"}, "notes_on_the_results": {"notes": ["The surface stress isn't converged with thickness: a thinner slab gives -0.8 N/m.", "The values leave out spin–orbit coupling, which takes the crystal's gap from 0.72 to 0.62 eV, and can move both band edges.", "The remaining notes are on the crystal's structure and ground state.", "Learned potentials relaxed some other structures of this formula and put them higher, and DFT didn't calculate them, so one may still be lower.", "At its size, the gap in r²SCAN is typically 20 to 40% too narrow, by our tests, and can be under half the real one."]}, "run_times": {"this_property": ["The learned potential PET-OMat, first guess at the structure, which DFT may not use (20 atoms): 11 s on 4 vCPUs (Intel Xeon).", "The learned potential PET-OMat, screening and relaxations of candidate slabs, 4 runs (at most 128 atoms): from 98 s (1 face) to 17 min (14 faces) on 16 vCPUs (AMD EPYC), summing to 23 min.", "r²SCAN relaxation in a fixed cell, 6 runs (cell with vacuum): from 4.4 min (40 atoms, 16 k-points, 7 steps) to 18 min (60 atoms, 12 k-points, 10 steps) on 16 vCPUs, summing to 51 min.", "r²SCAN single point, 11 runs: from 7 s (20 atoms, 100 k-points) to 3.2 min (60 atoms, 25 k-points, cell with vacuum) on 16 vCPUs (AMD EPYC), summing to 11 min.", "r²SCAN single point, 2 runs (40 atoms, 6 k-points, cell with vacuum): 39 to 72 s each on 4 vCPUs (AMD EPYC).", "r²SCAN single point with band energies, 3 runs (60 atoms, cell with vacuum): from 3.4 min (20 k-points, bands at 29 k-points) to 7.1 min (25 k-points, bands at 29 k-points) on 16 vCPUs (AMD EPYC), summing to 15 min.", "r²SCAN single point with band energies, 2 runs (20 atoms, bands at 1 k-point): 12 s (60 k-points) and 12 s (75 k-points) on 4 vCPUs (AMD EPYC).", "HSE06 single point with band energies (20 atoms, 60 k-points, bands at 6 k-points): 9.9 min on 16 vCPUs (Intel Xeon).", "HSE06 single point, 3 runs (40 atoms, cell with vacuum): from 5.0 min (9 k-points) to 17 min (6 k-points) on 16 vCPUs, summing to 30 min.", "Together these used 37 vCPU-hours.", "These runs were for 3 cuts of its faces together."]}}